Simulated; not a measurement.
{"formula": "Li2MoO3", "space_group": "C2/m", "property": "a calculation that gave no result", "of": {"calculation": "magnetocrystalline anisotropy", "settings": {"functional": "r2SCAN", "self-consistent": false}}, "method": {"name": "magnetocrystalline anisotropy, for the crystal as relaxed in r²SCAN+U (U = 2.7 eV on Mo)", "program": "dft"}, "notes": ["The remaining notes are on the crystal's structure and ground state.", "The gap in r²SCAN+U may be too narrow, but a U on Mo or W can also open a gap in a crystal that is really a metal.", "r²SCAN+U can choose the wrong magnetic order, or give one to a crystal that really has none."], "caution": "The crystal's structure or ground state is in some doubt; see the notes after the results.", "structure": {"cell": {"a": 5.159, "b": 8.881, "c": 5.217, "beta": 110.19}, "sites": [["Li", "2a", 0, 0, 0], ["Li", "2d", 0, 0.5, 0.5], ["Li", "4g", 0, 0.3437, 0], ["Mo", "4h", 0, 0.1751, 0.5], ["O", "4i", 0.2283, 0, 0.725], ["O", "8j", 0.2448, 0.3264, 0.744]], "relaxed_in": "r²SCAN+U (U = 2.7 eV on Mo)", "starting_structure": "a calculated one from the Materials Project"}, "ground_state": {"method": "r²SCAN+U", "program": "dft", "energy_above_hull_meV_per_atom": 11, "magnetic_order": "antiferromagnetic"}, "notes_on_the_results": {"notes": ["The anisotropy is not settled, since second variation couldn't be solved, and self-consistent runs alone aren't made for an order of so low a symmetry. The finest k-mesh has 96 points, with a smearing of 0.05 eV.", "The remaining notes are on the crystal's structure and ground state.", "The crystal's relaxation began in space group P-1 with 12 atoms in the primitive cell, and ended within 0.03 Å of the higher symmetry of space group C2/m.", "A U works against bonds between atoms of Mo or W, and favours moments in their place. In this crystal, atoms of Mo or W have moments, and their polyhedra share edges or faces. Not all such neighbours really bond. But if these do, their moments, their couplings and the gap may be false, and a form with shorter bonds may be more stable. An oxide may also seem much more stable than it is: of 36 with such moments, the U lowered the energy above the hull in 28, and by over 100 meV per atom in 11."]}, "run_times": {"this_calculation": ["r²SCAN single point with force-theorem magnetic anisotropy, stopped by an error (24 atoms, 60 k-points, spin-polarised): 49 s on 16 vCPUs (Intel Xeon).", "r²SCAN single point, 2 runs (24 atoms, spin-polarised): 37 s (60 k-points) and 46 s (96 k-points) on 16 vCPUs (Intel Xeon).", "pymatgen, Ewald sums of magnetic dipoles: 1 s on 4 vCPUs (AMD EPYC).", "Together these used 35 vCPU-minutes."]}}